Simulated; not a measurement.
{"formula": "K2AgTaS4", "space_group": "Fddd", "property": "surface energy and band edges", "of": {"face": "(0 1 0)", "termination": "2 S, with K2AgTa at 1.37 Å beneath it as cut"}, "method": {"name": "r²SCAN+rVV10 on a slab, with HSE06 for the band edges that are marked so", "program": "dft", "known_error": "In our tests on ten faces, ionisation energies were on average 0.4 eV off in HSE06 and 0.8 in r²SCAN, and up to 1.1 and 1.7 too low (MgO), and seven faces' affinities 0.3 and 0.4 eV off on average, and up to 0.9 and 1.2; the surface energy is untested."}, "notes": ["The band edges are the crystal's own, and leave out the face's states in the gap.", "The cut breaks 18.2 K–S (3.34 to 3.70 Å) bonds per nm², for the two new faces together.", "The slab is bare and stoichiometric. A learned potential (PET-OMat) chose its cut and starting positions, from which r²SCAN+rVV10 relaxed it, with its middle held. A reconstruction may have been missed.", "The values leave out spin–orbit coupling.", "The remaining notes are on the crystal's structure and ground state.", "r²SCAN+rVV10 puts Cu's and Ag's filled d levels too high, so such a compound's gap is typically 0.6 to 1.1 eV too narrow, and can close."], "values": {"surface_energy_J_per_m2": 0.34, "ionisation_energy_eV": 5.82, "electron_affinity_eV": 3.09, "ionisation_energy_hse06_eV": 6.2, "electron_affinity_hse06_eV": 2.79, "gap_at_face_eV": 2.21, "filled_surface_states_above_valence_top_eV": 0.53, "tensile_surface_stress_averaged_over_directions_N_per_m": -0.2, "outer_atoms_move_out_from_slab_middle_A": {"S": -0.21}}, "structure": {"origin_choice": 2, "cell": {"a": 5.907, "b": 13.071, "c": 22.381}, "sites": [["K", "16g", 0.125, 0.125, 0.4434], ["Ag", "8a", 0.125, 0.125, 0.125], ["Ta", "8b", 0.125, 0.125, 0.625], ["S", "32h", 0.0889, 0.2704, 0.9343]], "relaxed_in": "r²SCAN+rVV10", "starting_structure": "a measured one from the Crystallography Open Database", "slab": {"atoms": 48, "thickness_A": 19.6, "surface_cell": {"a": 5.91, "b": 11.57, "gamma": 75.2}}}, "ground_state": {"method": "r²SCAN+rVV10", "program": "dft", "energy_above_hull_meV_per_atom": 0, "magnetic_order": "none"}, "run_times": {"this_property": ["The learned potential PET-OMat, first guess at the structure, which DFT may not use (16 atoms): 10 s on 4 vCPUs (AMD EPYC).", "The learned potential PET-OMat, screening and relaxations of candidate slabs, 3 runs (at most 128 atoms): from 75 s (1 face) to 10 min (15 faces) on 16 vCPUs (AMD EPYC), summing to 14 min.", "r²SCAN+rVV10 relaxation in a fixed cell, 6 runs (cell with vacuum): from 10 s (16 atoms, 9 k-points, 5 steps) to 29 s (48 atoms, 6 k-points, 5 steps) on 16 vCPUs (AMD EPYC), summing to 2.2 min.", "r²SCAN+rVV10 single point, 6 runs: from 12 s (16 atoms, 6 k-points, cell with vacuum) to 23 s (32 atoms, 3 k-points, cell with vacuum) on 4 vCPUs (AMD EPYC), summing to 99 s.", "r²SCAN+rVV10 single point, 6 runs (cell with vacuum): from 12 s (32 atoms, 8 k-points) to 25 s (48 atoms, 8 k-points) on 16 vCPUs (AMD EPYC), summing to 1.7 min.", "r²SCAN+rVV10 single point with band energies, 3 runs (cell with vacuum): from 38 s (32 atoms, 12 k-points, bands at 29 k-points) to 56 s (48 atoms, 8 k-points, bands at 18 k-points) on 16 vCPUs (AMD EPYC), summing to 2.3 min.", "r²SCAN+rVV10 single point with band energies (16 atoms, 24 k-points, bands at 1 k-point): 10 s on 4 vCPUs (AMD EPYC).", "HSE06 single point with band energies (16 atoms, 24 k-points, bands at 1 k-point): 26 s on 16 vCPUs (AMD EPYC).", "HSE06 single point, 3 runs (cell with vacuum): from 15 s (16 atoms, 6 k-points) to 71 s (32 atoms, 6 k-points) on 16 vCPUs (AMD EPYC), summing to 2.1 min.", "Together these used 6.2 vCPU-hours.", "These runs were for 3 cuts of its faces together."]}}